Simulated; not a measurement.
{"formula": "KLiTiN2", "space_group": "C2/m", "property": "band gap", "method": {"name": "HSE06, without phonons or spin–orbit coupling, but for the values that name the coupling", "program": "dft", "known_error": "In our tests on 150 semiconductors to which it gave 1 to 4 eV, HSE06 missed the measured gap by 0.3 eV on average, and was up to about 1 eV too narrow in ionic ones."}, "notes": ["Coordinates of k are in the reciprocal axes of the conventional cell."], "structure": {"cell": {"a": 10.988, "b": 3.426, "c": 7.867, "beta": 100.62}, "sites": [["K", "4i", 0.158, 0, 0.1373], ["Li", "4i", 0.1897, 0, 0.5445], ["Ti", "4i", 0.4473, 0, 0.3298], ["N", "4i", 0.1097, 0, 0.7769], ["N", "4i", 0.3853, 0, 0.5424]], "relaxed_in": "r²SCAN", "starting_structure": "a calculated one from the Alexandria database"}, "values": {"band_gap_eV": 2.99, "gap_type": "indirect", "valence_top_at": "zone-boundary point k = (0.5, 0.5, −0.5)", "conduction_bottom_at": "Γ", "least_direct_gap_eV": 3.36, "least_direct_gap_at": "zone-boundary point k = (0.5, 0.5, 0)", "band_gap_with_spin_orbit_eV": 2.99}, "ground_state": {"method": "r²SCAN", "program": "dft", "energy_above_hull_meV_per_atom": 29, "band_gap_eV": 2.26, "magnetic_order": "none"}, "notes_on_the_results": {"notes": ["Spin–orbit coupling doesn't change the gap in r²SCAN on this structure, and so is taken not to change HSE06's."]}, "run_times": {"this_property": ["HSE06 single point with band energies (10 atoms, 81 k-points, bands at 10 k-points): 8 s on 16 vCPUs (AMD EPYC).", "r²SCAN+SOC single point with band energies (10 atoms, 81 k-points, with a search for the band edges over many further k-points): 11 s on 16 vCPUs (Intel Xeon).", "Together these used 5.1 vCPU-minutes.", "Of these, the runs added for a study of the band edges with spin–orbit coupling (methods run: r²SCAN+SOC) used 2.9 vCPU-minutes.", "A calculation may also rest on runs that weren't added for it."]}}